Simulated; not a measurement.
{"formula": "Sr3TaN3", "space_group": "P6_3/m", "property": "electric field gradients and quadrupole couplings", "method": {"name": "r²SCAN", "program": "dft", "known_error": "In our tests on 74 crystals, 83 quadrupole couplings of various elements lay typically 10% from the measured ones, and within 25% four times in five, though small ones can be far off."}, "notes": ["The gradients are for atoms at rest. Vzz is the tensor's principal value of largest size. A coupling is the size of eQVzz/h, for the isotope's tabulated quadrupole moment Q (Stone, IAEA, INDC(NDS)-0833, 2021).", "Spin–orbit coupling is left out, which can move the gradients at and beside Ta. In our tests it moved some heavy elements' by next to nothing, and Bi's in Bi₂Se₃ by over half.", "The remaining notes are on the crystal's structure and ground state.", "The gap in r²SCAN is typically 20 to 30% too narrow, by our tests."], "caution": "Some of these results are doubtful; see the notes after them.", "values": {"sites": {"Sr": {"Vzz_1e21_V_per_m2": 10.0, "asymmetry": 0.18, "isotope": "87Sr", "quadrupole_coupling_size_MHz": 73.9, "highest_NQR_line_MHz": 12.3}, "Ta": {"Vzz_1e21_V_per_m2": 77.2, "asymmetry": 0.0, "isotope": "181Ta", "quadrupole_coupling_size_MHz": 5918, "highest_NQR_line_MHz": 1268}, "N": {"Vzz_1e21_V_per_m2": -3.31, "asymmetry": 0.94, "Vzz_axis": "at right angles to c (towards a neighbouring Ta)", "isotope": "14N", "quadrupole_coupling_size_MHz": 1.64, "highest_NQR_line_MHz": 1.61}}}, "structure": {"cell": {"a": 7.901, "c": 5.482}, "sites": [["Sr", "6h", 0.357, 0.1147, 0.25], ["Ta", "2c", "1/3", "2/3", 0.25], ["N", "6h", 0.1328, 0.74, 0.25]], "relaxed_in": "r²SCAN", "starting_structure": "a calculated one from the Alexandria database"}, "ground_state": {"method": "r²SCAN", "program": "dft", "energy_above_hull_meV_per_atom": 92, "magnetic_order": "none"}, "notes_on_the_results": {"notes": ["By Löwdin's projections, N's p orbital along the axis of Vzz holds 1.45 electrons, and the two across it 1.38 each on average. These counts move charge from anions to cations, so they compare only between sites with like neighbours, and to about 0.03 electron. In our tests an imbalance of under 0.2 electron followed the gradient poorly.", "Where the asymmetry is near 1, Vzz's sign and axis say little."]}, "run_times": {"this_property": ["r²SCAN single point with electric field gradients (14 atoms, 175 k-points): 11 s on 4 vCPUs (AMD EPYC).", "r²SCAN single point (14 atoms, 175 k-points): 16 s on 4 vCPUs (AMD EPYC).", "Together these used 1.8 vCPU-minutes."]}}